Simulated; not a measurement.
{"formula": "LiPdIn2", "space_group": "Fm-3m", "property": "shifts of the vibrations at Γ with pressure", "method": {"name": "harmonic modes at Γ, from force constants by perturbation theory in r²SCAN, in cells with 2% less and more volume, with the shape and atoms relaxed", "program": "The DFT code, with our own scripts for the modes and their slopes", "known_error": "In our only test on a metal, Sb, the slope was nearly twice the measured one, while in 14 insulators without moments, half of 62 measured slopes, all under 10 cm⁻¹ per GPa, were met within 0.4."}, "notes": ["A Grüneisen parameter is −d ln ν/d ln V, and a slope is that times the frequency over the bulk modulus, both at zero pressure and 0 K.", "In our tests, two codes' Grüneisen parameters differed by up to 0.15 for lines above 170 cm⁻¹, and mostly by up to 0.4 for those from 90 to 150, and none under 90 was compared. For a line near 90 cm⁻¹ that pressure softens fast, they were −5.9 and −4.4.", "In our tests on 20 non-magnetic metals in r²SCAN, 1.5 times the k-points along each axis changed the highest line's Grüneisen parameter by 3% or less in 18, and by 10 and 14% in the other two.", "The k-points can move a metal's low modes far: in our tests a denser mesh raised one by half in one metal, and made a large imaginary one real in another."], "caution": "Some of these results are doubtful; see the notes after them.", "structure": {"cell": {"a": 6.553}, "sites": [["Li", "4a", 0, 0, 0], ["Pd", "4b", 0.5, 0.5, 0.5], ["In", "8c", 0.25, 0.25, 0.25]], "relaxed_in": "r²SCAN", "starting_structure": "a calculated one from the Materials Project"}, "values": {"highest_mode_slope_cm-1_per_GPa": 6.8, "highest_mode_gruneisen_parameter": 1.71, "least_gruneisen_parameter_of_modes_from_50_cm-1": 1.71, "modes": [{"frequency_cm-1": 119, "symmetry": "T1u", "allowed_in": "infrared", "gruneisen_parameter": 3.3, "slope_cm-1_per_GPa": 5.0, "kinetic_energy_and_motion": "Pd 69%, In 29%"}, {"frequency_cm-1": 125, "symmetry": "T2g", "allowed_in": "Raman", "gruneisen_parameter": 1.9, "slope_cm-1_per_GPa": 3.0, "kinetic_energy_and_motion": "In 100%"}, {"frequency_cm-1": 310, "symmetry": "T1u", "allowed_in": "infrared", "gruneisen_parameter": 1.71, "slope_cm-1_per_GPa": 6.8, "kinetic_energy_and_motion": "Li 95%"}], "bulk_modulus_GPa": 79}, "ground_state": {"method": "r²SCAN", "program": "dft", "energy_above_hull_meV_per_atom": 7, "magnetic_order": "none"}, "notes_on_the_results": {"notes": ["If it's really a metal, free electrons largely hide the infrared lines.", "A separate calculation of its harmonic spectrum, by frozen waves, found no imaginary mode at its own wavevectors."]}, "run_times": {"this_property": ["r²SCAN relaxation in a fixed cell, 3 runs (4 atoms, 14×14×14 k-mesh, 1 step): 8 s each on 4 vCPUs (Intel Xeon), summing to 24 s.", "r²SCAN DFPT Γ-point phonons with their ground state, 3 runs (4 atoms, 14×14×14 k-mesh): 55 s to 2.5 min each on 16 vCPUs, summing to 5.2 min.", "Together these used 84 vCPU-minutes."]}}